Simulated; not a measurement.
{"material": "amorphous Si₇₅Y₂₅ oxide", "nominal_atomic_percent": {"O": 65.22, "Si": 26.09, "Y": 8.7}, "how_its_cells_were_made": "The learned potential PET-MAD-S 1.6 cooled 6 melts of about 100 atoms (starting temperature 3800 to 4400 K) at 83 to 96 K/ps, with its pressure corrected to DFT's, to 45% of their starting temperature, and then to 300 K in a few ps. VASP, in r²SCAN+rVV10 without spin, then relaxed each glass's atoms and volume at 0 K. Springs kept the hot anions from pairing. So fast a quench leaves more disorder than a real glass has, and the composition may really crystallise or unmix.", "cell": "Number 1 of 6. One cell's values scatter about the glass's.", "atoms_in_the_cell": {"O": 64, "Si": 26, "Y": 8}, "structure": {"method": "A learned potential's quench, last relaxed in r²SCAN+rVV10 by our DFT code.", "cubic_cell_side_angstrom": 11.069, "positions_angstrom": {"O": [[2.99, 6.08, 6.11], [4.62, 9.72, 7.45], [10.77, 10.34, 0.97], [2.55, 9.46, 8.87], [1.41, 8.11, 0.01], [0.57, 9.55, 3.35], [10.67, 2.69, 7.6], [3.97, 2.19, 4.03], [7.53, 5.11, 7.91], [6.49, 6.3, 3.99], [9.06, 0.77, 8.47], [2.27, 4.32, 7.86], [5.79, 6.31, 6.56], [11.06, 1.75, 2.74], [10.29, 2.36, 10.16], [1.74, 1.73, 0.63], [2.14, 3.37, 2.72], [7.29, 8.28, 5.39], [4.23, 2.05, 0.94], [7.96, 7.85, 7.81], [6.27, 1.7, 2.52], [0.25, 3.75, 1.09], [9.94, 7.1, 0.42], [5.0, 8.58, 1.97], [2.5, 6.24, 1.24], [7.61, 4.01, 3.18], [4.88, 4.7, 8.44], [3.25, 1.04, 9.65], [8.84, 2.73, 1.26], [0.06, 5.68, 3.5], [2.28, 10.86, 6.61], [9.64, 8.46, 2.48], [7.5, 8.21, 0.82], [6.03, 1.23, 5.09], [2.37, 8.52, 6.22], [0.39, 1.19, 5.72], [8.39, 6.17, 2.24], [2.27, 3.64, 5.37], [3.35, 10.19, 0.64], [5.41, 8.28, 10.22], [9.85, 8.99, 6.15], [0.39, 5.34, 6.13], [7.34, 6.45, 10.05], [6.04, 3.66, 6.26], [9.69, 6.33, 8.88], [4.58, 10.91, 3.08], [9.33, 4.68, 10.82], [8.84, 1.54, 5.96], [5.74, 10.98, 0.66], [0.63, 0.62, 8.88], [7.7, 10.3, 6.89], [10.19, 3.44, 4.94], [8.94, 5.68, 4.89], [5.79, 6.09, 0.89], [4.17, 1.97, 7.0], [0.73, 5.7, 10.32], [3.1, 6.2, 9.66], [3.11, 3.6, 10.17], [2.44, 7.4, 3.8], [9.27, 10.92, 3.29], [6.71, 1.52, 7.57], [4.06, 4.84, 3.73], [6.54, 2.54, 11.05], [4.64, 7.82, 4.88]], "Si": [[5.78, 1.54, 0.94], [8.31, 8.84, 6.54], [5.19, 1.21, 3.69], [4.62, 10.08, 1.65], [10.49, 5.1, 4.82], [10.0, 3.29, 0.33], [8.06, 0.74, 7.2], [8.1, 6.47, 8.6], [10.33, 2.25, 6.05], [3.03, 9.62, 7.32], [10.42, 1.55, 8.81], [6.35, 7.35, 11.05], [1.95, 4.9, 6.35], [2.01, 6.63, 10.81], [3.38, 4.73, 9.04], [1.04, 2.57, 1.9], [3.11, 2.11, 10.85], [3.16, 3.57, 3.94], [3.09, 7.45, 5.25], [10.24, 5.98, 10.35], [7.88, 5.5, 3.67], [6.09, 7.22, 5.28], [8.79, 7.56, 1.48], [10.32, 10.04, 2.47], [6.03, 4.9, 7.3], [5.64, 2.08, 6.47]], "Y": [[4.3, 6.6, 2.5], [8.94, 1.95, 3.27], [1.41, 10.33, 10.68], [0.51, 10.08, 5.45], [4.62, 10.13, 9.6], [7.26, 4.35, 0.87], [2.17, 1.71, 7.48], [0.82, 7.39, 2.38]]}}, "density": {"method": "The volume that VASP's r²SCAN+rVV10 gave after the learned potential's quench.", "known_error": "It was 4% from the measured density (root mean square) in 45 oxide glasses and dense films.", "g_per_cm3": 3.02}, "thermal_conductivity": {"method": "Calculated by the harmonic theory of Allen and Feldman, in r²SCAN+rVV10 without spin, by our plane-wave PAW DFT code. That relaxed the cell's atoms again at its volume, to 0.003 eV/Å, and found its force constants by perturbation theory, at 500 eV and Γ. They were interpolated to 4×4×4 wavevectors, with the long-ranged forces of the Born charges. A mode's diffusivity sums its couplings to the others by the heat flux, and we gave that sum's delta function a Gaussian's standard deviation of 1.4 meV, which is four spacings of the lower half of the modes. The modes have Bose–Einstein statistics, and the structure is frozen at every temperature. Anharmonicity, the long free paths of sound waves, any electrons' heat and a film's interfaces are left out.", "known_error": "It usually reads low, and it failed its check on films. For about 55 bulk oxide glasses at room temperature, it gave a median 0.8 of the measured value, and 0.65 to 1.1 for eight in ten. About a quarter of those were measured as diffusivities, which we multiplied by our own heat capacities. For 19 oxide and nitride films the median was 0.8 too, but that range was 0.5 to 1.6, and it predicted the changes between one laboratory's films no better than assuming none. In–Zn and In–Ga–Zn oxides read 0.45 to 0.75, and no oxide of Hf or Zr could be checked. Other temperatures are nearly unchecked, and the cold values can be much lower still, as Si₃N₄'s was at 100 K.", "cautions": ["Some of these results are doubtful; see the notes after them."], "at_300_k_w_per_m_k": 0.803, "along_x_y_and_z_at_300_k_w_per_m_k": [0.796, 0.783, 0.83], "by_temperature_w_per_m_k": {"100 K": 0.426, "150 K": 0.574, "200 K": 0.675, "250 K": 0.748, "300 K": 0.803, "400 K": 0.88, "500 K": 0.93, "600 K": 0.963}, "notes_on_the_results": {"cautions": ["In this cell, some interpolated modes away from Γ are imaginary, and are left out."]}}, "dielectric_response": {"method": "Perturbation theory in r²SCAN+rVV10 by our DFT code, on a shifted 2×2×2 mesh, with the ions' part from the harmonic modes at Γ. One soft mode can dominate that part in a cell.", "known_error": "These weren't themselves checked against measurements. In 356 oxide cells both constants were a median 2% above those of a method in VASP, whose static constant erred by about 25% against measured oxides. That one was 1.6 to 1.8 times too high for five of nine films with much La or Zr, and only 0.4 to 0.6 of the four highest measured constants, those of Nb₂O₅, SrTa₂O₆, LaLuO₃ and a bismuth borate.", "electronic_dielectric_constant": 2.58, "static_dielectric_constant": 7.05, "mean_born_charges_e": {"O": -1.76, "Si": 3.24, "Y": 3.57}}, "run_times": ["r²SCAN+rVV10 relaxation, perturbation theory with a field and Allen–Feldman sums in our DFT code (98 atoms): 419 s on 16 vCPUs (AMD EPYC)."]}